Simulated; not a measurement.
{"formula": "Ac3US7", "space_group": "Cmcm", "property": "orbital make-up of the electronic states", "method": {"name": "r²SCAN+rVV10, with Löwdin's projections of the states", "program": "our DFT code", "known_error": "In our tests on 61 crystals, our DFT code and VASP agreed within 0.05 eV on a centre and 1 point on a share nine times in ten, but another choice of orbitals often changes a share by 10 to 60% of itself, and typically moves a centre by 0.1 eV, or by 0.3 for an early metal's d and 0.7 for a metal's p."}, "notes": ["Our DFT code projects the states on free atoms' orbitals, made orthogonal by Löwdin's method, and our own script averages over energy, so counts and shares are approximate.", "A shell's centre is the mean energy of the middle 80% of its filled states, over all its element's atoms, and its marks are the means around their 10% and 90% points. Its count includes its share of the bonds, so a formally empty shell has one too.", "In reality the 5f states of U are much changed by spin–orbit coupling and by correlation, which are left out, so their figures are only a rough guide.", "The shares of the highest filled and the lowest empty state are means over any states that are degenerate with them. Those within 0.3 eV can differ, since a flatter band nearby can outweigh that state.", "The rest of the states lies in shells that aren't named, such as most elements' outer s, or in no orbital, as between the atoms. Most metals' empty p shells aren't projected on, so their neighbours' counts and shares take in part of that weight.", "The d shells of Ac and U are wide enough to take in part of the neighbours' states, so their weight in the filled states can be too high.", "The f shell of Ac is empty in the free atom, so its count is mixed in from other states, and its weight in the filled states depends much on the projection.", "The remaining notes are on the crystal's structure and ground state.", "A partly filled 5f shell has several states in r²SCAN, and a calculation can end in one that is up to 0.1 eV per atom above the lowest, with another gap and another ranking of the magnetic orders.", "The ground state's moments on uranium are the spins alone, without the orbital moments that spin–orbit coupling brings. The real moments on uranium, and their order, may be quite different, or they may vanish.", "r²SCAN puts the filled 5f levels of uranium too high and the empty ones too low, so the real gap may be much wider than r²SCAN's.", "With spin–orbit coupling a gap in r²SCAN+rVV10 is usually too narrow, so it needn't be nearer the real one than the gap without.", "r²SCAN+rVV10 can choose the wrong magnetic order, or give one to a crystal that really has none."], "caution": "The crystal's structure or ground state is in some doubt; see the notes after the results.", "structure": {"cell": {"a": 9.484, "b": 13.65, "c": 9.821}, "sites": [["Ac", "4a", 0, 0, 0], ["Ac", "8g", 0.2293, 0.2726, 0.25], ["U", "4b", 0, 0.5, 0], ["S", "4c", 0, 0.1327, 0.25], ["S", "4c", 0, 0.4304, 0.25], ["S", "4c", 0, 0.8723, 0.25], ["S", "16h", 0.2049, 0.3755, 0.5287]], "relaxed_in": "r²SCAN+rVV10", "starting_structure": "a calculated one from the Alexandria database"}, "values": {"filled_shells": {"Ac 6d": {"electrons_per_atom": 1.7, "centre_eV": null, "lower_mark_eV": null, "upper_mark_eV": -1.1}, "Ac 5f": {"electrons_per_atom": 0.5, "centre_eV": -2.44, "lower_mark_eV": -10.7, "upper_mark_eV": -0.6}, "U 6d": {"electrons_per_atom": 2.6, "centre_eV": null, "lower_mark_eV": null, "upper_mark_eV": -1.7}, "U 5f": {"electrons_per_atom": 2.8, "centre_eV": -0.9, "lower_mark_eV": -2.3, "upper_mark_eV": 0.0}, "S 3p": {"electrons_per_atom": 4.5, "centre_eV": -1.87, "lower_mark_eV": -3.3, "upper_mark_eV": -0.7}}, "shares_within_0.3_eV_of_the_valence_band_top_percent": {"U 5f": 68, "S 3p": 27, "Ac 5f": 2, "Ac 6d": 1, "the rest": 1}, "shares_within_0.3_eV_of_the_conduction_band_bottom_percent": {"U 5f": 76, "S 3p": 15, "Ac 6d": 3, "Ac 5f": 2, "U 6d": 1, "the rest": 3}, "shares_of_the_highest_filled_state_percent": {"S 3p": 89, "Ac 5f": 5, "Ac 6d": 3, "the rest": 2}, "shares_of_the_lowest_empty_state_percent": {"U 5f": 84, "S 3p": 10, "Ac 5f": 2, "Ac 6d": 1, "the rest": 3}}, "ground_state": {"method": "r²SCAN+rVV10", "program": "our DFT code", "energy_above_hull_meV_per_atom": 70, "magnetic_order": "antiferromagnetic"}, "notes_on_the_results": {"notes": ["Part of Ac 6d lies far down, among the s bands, which pull its lower mark down to −11.6 eV, and can pull its centre too, which comes out at −3.65 eV, so neither is given as a value.", "Part of U 6d lies far down, among the s bands, which pull its lower mark down to −11.9 eV, and can pull its centre too, which comes out at −4.47 eV, so neither is given as a value.", "Energies are from the valence-band top, and states are counted down to −12 eV, or −17 for Ac 6d, U 6d and S 3p. A shell may have gaps between its marks, so its centre is a mean and needn't be a level. Weight in a distant band can pull a mark far out, and the centre too.", "The remaining notes are on the crystal's structure and ground state.", "The ground state's band edges weren't searched for again with spin–orbit coupling, so its gap with that may be too wide."]}, "run_times": {"this_property": ["Our DFT code, r²SCAN+rVV10 single point with density of states (44 atoms, 3×3×3 k-mesh, 144-point k-mesh for the density of states, spin-polarised): 14 min on 16 vCPUs (Intel Xeon)."]}}